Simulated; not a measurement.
{"formula": "Na2S2", "space_group": "P-62m", "property": "Bader charges", "method": {"name": "r²SCAN, with Bader's analysis of the density", "program": "our DFT code", "known_error": "In our tests on over 100 crystals, our DFT code's and VASP's mean charges of an element differed by 0.01 e in the median, and by about 0.3 e at most, in perchlorates, where our DFT code's match a calculation with all the electrons."}, "notes": ["A Bader charge is not an oxidation state: in a salt it's usually smaller, and in an alloy it also counts how the atoms share the space.", "Our own script averages the atoms' charges, and gives any maximum of the density on a bond between two like atoms of a non-metal or metalloid to those atoms.", "The remaining notes are on the crystal's structure and ground state.", "The gap in r²SCAN is typically 20 to 30% too narrow, by our tests."], "values": {"mean_charges_e": {"Na": 0.86, "S": -0.86}, "mean_basin_volumes_Å3": {"Na": 9.6, "S": 34.9}}, "structure": {"cell": {"a": 7.587, "c": 5.364}, "sites": [["Na", "3f", 0.3102, 0, 0], ["Na", "3g", 0.644, 0, 0.5], ["S", "2e", 0, 0, 0.3016], ["S", "4h", "1/3", "2/3", 0.1999]], "relaxed_in": "r²SCAN", "starting_structure": "a calculated one from the Materials Project"}, "ground_state": {"method": "r²SCAN", "program": "our DFT code", "energy_above_hull_meV_per_atom": 0, "magnetic_order": "none"}, "run_times": {"this_property": ["Our DFT code, r²SCAN single point with Bader charges (12 atoms, 175 k-points): 12 s on 4 vCPUs (AMD EPYC)."]}}